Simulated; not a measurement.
{"formula": "Ti2NiGe2", "space_group": "C2/m", "property": "magnetic moments under pressure", "method": {"name": "r²SCAN, from cells of slightly less and more volume with the shape and atoms relaxed, at 0 K", "program": "dft", "known_error": "In our tests of r²SCAN on three strongly magnetic metals, the net moment's fall with pressure was within 12% of the measured one in two of them, but three times too small in YFe₂, and in 29 crystals whose d ln m/d ln V was 1 or more, another meta-GGA found no magnetic order in half, and typically differed by a factor of two in the rest."}, "caution": "The crystal's structure or ground state is in some doubt; see the notes after the results.", "values": {"log_moment_slope_with_log_volume": null, "hydrostatic_bulk_modulus_GPa": 153}, "structure": {"cell": {"a": 9.417, "b": 3.834, "c": 9.158, "beta": 116.83}, "sites": [["Ti", "4i", 0.0018, 0, 0.1729], ["Ti", "4i", 0.179, 0, 0.6045], ["Ni", "4i", 0.2875, 0, 0.1613], ["Ge", "4i", 0.3503, 0, 0.9344], ["Ge", "4i", 0.4613, 0, 0.6166]], "relaxed_in": "r²SCAN", "starting_structure": "a calculated one from the Alexandria database"}, "ground_state": {"method": "r²SCAN", "program": "dft", "energy_above_hull_meV_per_atom": 84, "magnetic_order": "ferromagnetic", "kind_of_order_is_decided_in_this_method": false}, "notes_on_the_results": {"notes": ["With 2% less and more volume (steps of 0.02 in ln V), and the shape and atoms relaxed, in the same magnetic order, the pressure changes by +3.20 and −2.92 GPa, which is a bulk modulus of 153 GPa. Each 1% of volume changes a by 0.34%, b by 0.31% and c by 0.38%, and the angles too.", "The moments are too weak for a slope, at 0.039 μB per atom. From the squeezed cell to the stretched one, the integral of the spin density's size is 0.025, 0.039 and 0.052 μB per atom.", "The remaining notes are on the crystal's structure and ground state.", "The magnetic order is undecided, since the lowest states are too close to rank with confidence. DFT often gives a metal weak moments that the real one lacks, so this one's may not be real."]}, "run_times": {"this_property": ["r²SCAN relaxation in a fixed cell, 10 runs (10 atoms, 675 k-points, spin-polarised): from 46 s (2 steps) to 2.9 min (4 steps) on 16 vCPUs (Intel Xeon), summing to 18 min."]}}